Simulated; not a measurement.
{"formula": "BN", "space_group": "R3m", "property": "Pockels effect", "method": {"name": "r²SCAN perturbation theory for χ⁽²⁾, the Raman tensors and the Born charges, and r²SCAN+rVV10 finite displacements for the vibrations at Γ, in a clamped cell at 0 K and at low optical frequency", "program": "The DFT code, with our own scripts for combining those by Veithen, Gonze and Ghosez's formula", "known_error": "In our tests on ten bulk crystals with gaps over 1.5 eV in r²SCAN, a main entry was typically 16% from the measured one and 0.6 to 1.3 times it, but three or four times off against films of AlN and GaN, and other entries were rougher."}, "notes": ["r is in Voigt's notation, with x along a and z along c. Symmetry gives the entries that aren't listed, and all change sign in the inverted crystal.", "Each largest value is over all polarisations of the light and directions of the field. The field's sense, which isn't given, is the one that makes r positive, and its parts' signs follow that.", "A field E changes the refractive index n by −n³rE/2.", "The remaining notes are on the crystal's structure and ground state.", "The gap in r²SCAN+rVV10 is typically 20 to 30% too narrow, by our tests."], "values": {"largest_r_pm_per_V": 4.11, "largest_n3r_pm_per_V": 39.2, "largest_n3r_over_the_permittivity_along_the_field_pm_per_V": 6.3, "of_the_largest_r": {"light_polarised": "at θ = 86° from z and φ = 30° from x", "field": "at θ = 88° from z and φ = 30° from x", "electrons_part_pm_per_V": 2.85, "ions_part_pm_per_V": 1.26, "clamped_permittivity_along_the_field": 6.28, "vibrations_that_give_most": [{"frequency_cm-1": 1372, "part_pm_per_V": 1.25, "kinetic_energy": "56% on B and 44% on N"}]}, "of_the_largest_n3r_over_the_permittivity": {"light_polarised": "along a", "field": "at θ = 65° from z and φ = 90° from x", "refractive_index": 2.121, "r_pm_per_V": 3.77, "electrons_part_pm_per_V": 2.62, "ions_part_pm_per_V": 1.16, "clamped_permittivity_along_the_field": 5.73, "vibrations_that_give_most": [{"frequency_cm-1": 1372, "part_pm_per_V": 1.13, "kinetic_energy": "56% on B and 44% on N"}]}, "r_pm_per_V": {"r22": -4.09, "r33": -2.28, "r51": 0.27, "r13": 0.16}, "electrons_parts_pm_per_V": {"r22": -2.84, "r33": -1.93, "r51": 0.16, "r13": 0.09}, "ions_parts_pm_per_V": {"r22": -1.25, "r33": -0.35, "r51": 0.12, "r13": 0.06}, "refractive_indices_for_light_polarised": {"across c": 2.121, "along c": 1.636}}, "measured": ["Measured on BN (hexagonal, P63/mmc): refractive index 2.2 (at 500 nm, in the basal plane, 300 K).", "Measured on BN (P63/mmc): refractive index 1.5364 (single crystal, at 589 nm, along c, imaging spectroscopic ellipsometry).", "Measured on BN (hexagonal (h-BN), P63/mmc): refractive index 2.1 (in the basal plane).", "Measured on BN (P63/mmc): refractive index 1.5333 (single crystal, at 1000 nm, along c, imaging spectroscopic ellipsometry)."], "structure": {"cell": {"a": 2.5, "c": 9.759}, "sites": [["B", "3a", 0, 0, 0], ["N", "3a", 0, 0, 0.333]], "relaxed_in": "r²SCAN+rVV10", "starting_structure": "a calculated one from the Materials Project"}, "ground_state": {"method": "r²SCAN+rVV10", "program": "dft", "energy_above_hull_meV_per_atom": 0, "magnetic_order": "none"}, "notes_on_the_results": {"notes": ["The electrons' response keeps r²SCAN's own gap, which is about 4.7 eV on its k-mesh, though a mesh can miss the band edges. The cell is clamped, as above its acoustic resonances, so the part that a piezoelectric strain adds is left out.", "The product n³r is largest for about the same light and field as r."]}, "run_times": {"this_property": ["r²SCAN DFPT Raman tensors and χ⁽²⁾ with their ground state (2 atoms, 6×6×6 k-mesh, 11×11×11 k-mesh for the density and further k-points of its own for the field's response): 9 s on 16 vCPUs (AMD EPYC).", "r²SCAN+rVV10 finite-difference Γ-point phonons with their ground state (2 atoms, 675 k-points): 6 s on 4 vCPUs (AMD EPYC).", "r²SCAN DFPT permittivity and Born charges with their ground state (2 atoms, 675 k-points, further k-points of its own for the field's response): 6 s on 4 vCPUs (AMD EPYC).", "Together these used 3.2 vCPU-minutes."]}}